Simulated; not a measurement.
{"formula": "C16H12N2S", "space_group": "P-1", "property": "Bader charges", "method": {"name": "r²SCAN+rVV10, with Bader's analysis of the density", "program": "our DFT code", "known_error": "In our tests on over 100 crystals, our DFT code's and VASP's mean charges of an element differed by 0.01 e in the median, and by about 0.3 e at most, in perchlorates, where our DFT code's match a calculation with all the electrons."}, "notes": ["Sites are numbered by element in the order of the structure's list, and are given only where an element's atoms differ by 0.05 e or more.", "A Bader charge is not an oxidation state: in a salt it's usually smaller, and in an alloy it also counts how the atoms share the space.", "Our own script averages the atoms' charges, and gives any maximum of the density on a bond between two like atoms of a non-metal or metalloid to those atoms.", "The remaining notes are on the crystal's structure and ground state.", "In a crystal of molecules, the gap in r²SCAN+rVV10 was typically 35 to 45% narrower than by G₀W₀ in our tests."], "values": {"mean_charges_e": {"C": 0.11, "H": 0.06, "N": -1.31, "S": 0.2}, "charges_of_unlike_sites_e": {"C1": -0.02, "C2": -0.01, "C3": -0.18, "C4": -0.03, "C5": 0.69, "C6": 0.16, "C7": 0.0, "C8": -0.02, "C9": -0.03, "C10": -0.03, "C11": -0.04, "C12": -0.04, "C13": -0.05, "C14": 0.37, "C15": -0.04, "C16": 0.97, "H1": 0.05, "H2": 0.04, "H3": 0.06, "H4": 0.06, "H5": 0.05, "H6": 0.03, "H7": 0.05, "H8": 0.05, "H9": 0.1, "H10": 0.08, "H11": 0.08, "H12": 0.07}, "mean_basin_volumes_Å3": {"C": 10.3, "H": 6.7, "N": 19.1, "S": 24.9}}, "structure": {"cell": {"a": 7.913, "b": 8.825, "c": 10.165, "alpha": 105.06, "beta": 104.01, "gamma": 105.12}, "sites": [["C", "2i", 0.0463, 0.2225, 0.0251], ["C", "2i", 0.0629, 0.351, 0.1449], ["C", "2i", 0.0755, 0.5785, 0.8565], ["C", "2i", 0.1084, 0.8333, 0.0981], ["C", "2i", 0.1971, 0.5798, 0.3778], ["C", "2i", 0.2237, 0.4258, 0.2848], ["C", "2i", 0.2314, 0.6339, 0.9789], ["C", "2i", 0.2262, 0.3019, 0.3675], ["C", "2i", 0.2457, 0.7614, 0.1], ["C", "2i", 0.2445, 0.0787, 0.6247], ["C", "2i", 0.2655, 0.0938, 0.768], ["C", "2i", 0.2619, 0.9416, 0.5322], ["C", "2i", 0.3081, 0.9721, 0.8194], ["C", "2i", 0.3021, 0.8178, 0.5834], ["C", "2i", 0.3295, 0.8359, 0.7286], ["C", "2i", 0.3972, 0.476, 0.2548], ["H", "2i", 0.0894, 0.2566, 0.3778], ["H", "2i", 0.1189, 0.9307, 0.1932], ["H", "2i", 0.1541, 0.1674, 0.0272], ["H", "2i", 0.2156, 0.1753, 0.5858], ["H", "2i", 0.2537, 0.2029, 0.8388], ["H", "2i", 0.2571, 0.1968, 0.3075], ["H", "2i", 0.247, 0.93, 0.4208], ["H", "2i", 0.3273, 0.983, 0.9314], ["H", "2i", 0.3387, 0.5787, 0.9802], ["H", "2i", 0.3323, 0.364, 0.4736], ["H", "2i", 0.3647, 0.7412, 0.7674], ["H", "2i", 0.3658, 0.8043, 0.1964], ["N", "2i", 0.3237, 0.6787, 0.4942], ["N", "2i", 0.47, 0.4894, 0.7756], ["S", "2i", 0.0289, 0.4169, 0.6942]], "relaxed_in": "r²SCAN+rVV10", "starting_structure": "a measured one from the Crystallography Open Database"}, "ground_state": {"method": "r²SCAN+rVV10", "program": "our DFT code", "energy_above_hull_meV_per_atom": 233, "magnetic_order": "none"}, "notes_on_the_results": {"notes": ["The remaining notes are on the crystal's structure and ground state.", "Its volume ends 8% smaller than in the measured structure from which it began. The calculation leaves out thermal and zero-point expansion."]}, "run_times": {"this_property": ["Our DFT code, r²SCAN+rVV10 single point with Bader charges (62 atoms, 80 k-points): 30 s on 16 vCPUs (AMD EPYC)."]}}